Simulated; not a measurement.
{"formula": "LiBa2ReN4", "space_group": "P2_1/m", "property": "point defect", "of": {"defect": "interstitial Ba"}, "method": {"name": "r²SCAN supercell at one k-point, searched from several starting structures in PBEsol, relaxed in VASP, given its energies by single points in our DFT code, corrected for its size, and set against HSE06's band edges", "program": "VASP 6.6.1 for the supercells' structures, with our DFT code for their energies, our DFT code for the band edges and the permittivity, and pydefect 0.10.1 for the correction", "known_error": "This sort of defect wasn't checked systematically, but donors' levels deeper than 0.1 eV were 0.4 eV from measured ones on average, and anion vacancies' 0.6 eV; formation energies were 0.5 eV off for Schottky and Frenkel pairs, nearly all in halides, and a like calculation of neutral oxygen vacancies was 0.8 eV off. All those tests but the oxygen vacancies' had VASP's energies for the supercells, and not our DFT code's. The cells weren't relaxed again in our DFT code, which would usually change the energies only slightly."}, "notes": ["Charges from +2 to 0 were calculated, in a supercell of 64 atoms whose images lie 10.1 Å apart. There, at one mean-value k-point, away from Γ, VASP relaxed seven defect structures with PBEsol, and then, with r²SCAN, the best at each charge that the defect held. A relaxation stops, often at its first step in the second functional, once it is predicted to gain under 4 meV more in the first or 8 meV in the second, and that gain is counted. One that runs out of steps may have up to 50 meV left. The size correction (after Kumagai and Oba) uses a static permittivity of 12.5 to 14.1 by axis.", "Only its likeliest places were calculated, so a lower one may have been missed. Only the nearest neighbours are listed, so longer bonds may be left out. HSE06 often makes so wide a gap too narrow, by a few tenths of an eV or, in the widest, by over 2 eV, so levels may lie further from one edge or both than is given, and one just inside the true gap may be missed. The edges' error also passes into the formation energies of charged states, and of those with a shallow or localised carrier.", "The remaining notes are on the crystal's structure and ground state.", "The gap in r²SCAN is typically 20 to 30% too narrow, by our tests."], "caution": "Some of these results are doubtful; see the notes after them.", "values": {"host_band_gap_eV": 2.82, "stable_charges": [2, 1, 0], "further_charges_may_be_stable": true, "transition_levels": [{"charges": "+2/+1", "above_valence_band_eV": 2.61, "below_conduction_band_eV": 0.21, "kind": "shallow donor"}, {"charges": "+1/0", "above_valence_band_eV": 2.77, "below_conduction_band_eV": 0.05, "kind": "shallow donor"}], "formation_energy_with_fermi_level_at_valence_band_top_eV": {"+2": -1.89, "+1": 0.73, "0": 3.5}, "formation_energy_with_fermi_level_in_mid_gap_eV": 0.94, "growth_for_these_energies": {"favours_the_defect": "most", "chemical_potentials_from_elements_at_0_K_eV": {"Ba": 0.0}, "in_equilibrium_with": ["elemental Ba"]}, "opposite_growth": {"chemical_potentials_from_elements_at_0_K_eV": {"Ba": -1.58}, "in_equilibrium_with": ["N₂ gas at 1000 K and 1 bar", "elemental Re", "solid Li₅ReN₄ from the Materials Project"], "adds_to_formation_energy_eV": 1.58}}, "structure": {"cell": {"a": 6.54, "b": 6.002, "c": 7.485, "beta": 109.71}, "sites": [["Li", "2e", 0.15, 0.25, 0.3644], ["Ba", "2e", 0.6912, 0.25, 0.4217], ["Ba", "2e", 0.7647, 0.25, 0.946], ["Re", "2e", 0.2073, 0.25, 0.7861], ["N", "2e", 0.3727, 0.25, 0.0337], ["N", "2e", 0.3793, 0.25, 0.6343], ["N", "4f", 0.032, 0.0077, 0.7347]], "relaxed_in": "r²SCAN", "starting_structure": "a calculated one from the Materials Project"}, "ground_state": {"method": "r²SCAN", "program": "our DFT code", "energy_above_hull_meV_per_atom": 0, "magnetic_order": "none"}, "notes_on_the_results": {"notes": ["Aligned by the mean electrostatic potential, HSE06's valence-band top lies 0.46 eV below r²SCAN's, and its conduction-band bottom 0.23 eV above r²SCAN's, whose gap is 2.13 eV with the supercell's settings. These values leave out spin–orbit coupling, which hardly changes the ground state's gap. Unless it is said below, a deep level stays put while those edges move, so its depth changes by that edge's shift.", "The formation energies and levels are from single points in our DFT code with r²SCAN, at the same k-point, on the structures that VASP relaxed: the perfect cell's and the defect's at a charge of +2. The elements' energies are our DFT code's too, as the chemical potentials are. The structures, the spins, the orbitals that decide which states count and the band masses are VASP's. So are r²SCAN's own gap and band edges above.", "The level (+2/+1) is shallow: no deeper state of its electron was found by a search that began in PBEsol, and a hydrogen-like model with a calculated band mass of 0.69 free-electron masses binds it by roughly 0.21 eV. The level (+1/0) is shallow: no deeper state of its electron was found by a search that began in PBEsol, and a hydrogen-like model with a calculated band mass of 0.69 free-electron masses binds it by roughly 0.052 eV.", "At a charge of +2, it has 4 N at 2.46 to 2.67 Å and 1 Li at 2.83 Å, and one Li atom has moved 1.7 Å away from it.", "No run was made at a negative charge, since the search stops where PBEsol shows no level of the defect's own for more electrons, so such a state isn't ruled out.", "N₂ is taken as no richer than at 1000 K and 1 bar, and all else is at 0 K. With the Fermi level less than 0.94 eV above the valence-band top its energy is below zero, so it would form until it had pushed the Fermi level back."]}, "run_times": {"this_property": ["Our DFT code, r²SCAN single point (16 atoms, 36 k-points): 10 s on 4 vCPUs (AMD EPYC).", "Our DFT code, HSE06 single point with band energies (16 atoms, 36 k-points, bands at 2 k-points): 1.7 min on 16 vCPUs (AMD EPYC).", "Our DFT code, r²SCAN single point with band energies (16 atoms, 80 k-points, bands at 4 k-points): 13 s on 4 vCPUs (AMD EPYC).", "Our DFT code, r²SCAN DFPT Γ-point phonons, permittivity and Born charges with their ground state (16 atoms, 60 k-points, further k-points of its own for the field's response): 42 s on 16 vCPUs (AMD EPYC).", "pydefect, finite-size charge corrections, 6 runs: 2 s each on 4 vCPUs (Intel Xeon), summing to 12 s.", "Our DFT code, r²SCAN single point, 2 runs (1 k-point): 20 s (65 atoms, charged cell) and 55 s (64 atoms) on 4 vCPUs (Intel Xeon).", "Its runs, timed or not, include those on the perfect crystal, and any on an element, but not those behind its hull of competing phases."]}}